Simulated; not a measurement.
{"formula": "MnO(SO4)", "space_group": "C2/c", "property": "magnetic ground state among collinear orders", "method": {"name": "r²SCAN+U (U = 1.7 eV on Mn)", "program": "dft", "known_error": "On oxides and halides with a U in our tests, it told rightly whether a magnet has a net moment or is an antiferromagnet in 158 of 184, missed measured ordered moments by 0.3 μB on average, and gave an order to 10 of 11 that really have none. Its competing phases and elements may have used one too. Put on one zero, their energies agreed within 0.13 meV per atom in nine of ten, but about one magnetic run in fifty ended in another state."}, "notes": ["The moments are spins alone, and a site's is that within a sphere whose radius is about 0.4 of its atom's shortest bond.", "In our tests on oxides, the gap in r²SCAN with a U missed measured ones by 0.5 eV on average, and was about as often too wide as too narrow."], "caution": "Some of these results are doubtful; see the notes after them.", "structure": {"cell": {"a": 6.458, "b": 7.875, "c": 6.728, "beta": 115.14}, "sites": [["Mn", "4a", 0, 0, 0], ["S", "4e", 0, 0.3281, 0.25], ["O", "4e", 0, 0.9254, 0.25], ["O", "8f", 0.0991, 0.2229, 0.1295], ["O", "8f", 0.1797, 0.4382, 0.4079]], "relaxed_in": "r²SCAN+U (U = 1.7 eV on Mn)", "starting_structure": "a calculated one from the Alexandria database"}, "values": {"magnetic_order": "antiferromagnetic", "kind_of_order_is_decided_in_this_method": true, "net_moment_μB_per_formula_unit": 0.0, "site_moments_μB": {"Mn": [2.27, -2.27]}, "list_of_orders": [{"order": "the ground state's order (spins opposed in all of the Mn–Mn pairs at 3.36 Å and all at 5.09 Å)", "energy_meV_per_magnetic_atom": -79}, {"order": "spins opposed in all of the Mn–Mn pairs at 3.36 Å and none at 5.09 Å", "energy_meV_per_magnetic_atom": -78}, {"order": "spins opposed in all of the Mn–Mn pairs at 3.36 Å and half at 5.09 Å", "energy_meV_per_magnetic_atom": -78}, {"order": "spins opposed in half of the Mn–Mn pairs at 3.36 Å and half at 5.09 Å", "energy_meV_per_magnetic_atom": -43}, {"order": "parallel spins", "energy_meV_per_magnetic_atom": 0}]}, "ground_state": {"method": "r²SCAN+U", "program": "dft", "energy_above_hull_meV_per_atom": 105}, "notes_on_the_results": {"notes": ["By their coarse meshes of k-points, the list's energies can be several meV off.", "Another structure of this formula, one from the Materials Project in space group P-1, lies 10 meV per atom below the crystal.", "Spins are opposed in all of the Mn–Mn pairs at 3.36 Å. The spins form alternating (1 0 −1) layers, 2.8 Å apart. The pairs that O bridges at over 140° are Mn–O–Mn at 3.36 Å (142°), all opposed.", "This is the lowest state found from 18 collinear starts. The list's distances and energies, per Mn, are from rougher runs with fewer k-points, on one structure close to the final one. With the two compared states relaxed and with the full k-points, this state lies 50 meV per Mn below parallel spins. The list leaves out further states, from +1.7 up."]}}